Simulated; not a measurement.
{"formula": "KTbIn2Cl6", "space_group": "R3", "property": "electric field gradients and quadrupole couplings", "method": {"name": "r²SCAN+rVV10", "program": "our DFT code", "known_error": "In our tests on 74 crystals, 83 quadrupole couplings of various elements lay typically 10% from the measured ones, and within 25% four times in five, though small ones can be far off."}, "notes": ["The gradients are for atoms at rest. Vzz is the tensor's principal value of largest size. A coupling is the size of eQVzz/h, for the isotope's tabulated quadrupole moment Q (Stone, IAEA, INDC(NDS)-0833, 2021). A site's number counts its element's sites in the structure's order.", "Spin–orbit coupling is left out, which can move the gradients at and beside In. In our tests it moved some heavy elements' by next to nothing, and Bi's in Bi₂Se₃ by over half.", "Any hyperfine field from the 4f moments of Tb is left out.", "The remaining notes are on the crystal's structure and ground state.", "Tb is calculated as trivalent, with its 4f electrons held in the core, so their moment and levels are left out. Its PAW file is pslibrary's, regenerated with an added f projector that was set by agreement with VASP.", "The gap in r²SCAN+rVV10 is usually too narrow, but the 4f levels that are left out, above all Pr's and Tb's, can really lie inside a wide gap, and make the real one narrower still."], "caution": "The crystal's structure or ground state is in some doubt; see the notes after the results.", "structure": {"cell": {"a": 7.857, "c": 17.252}, "sites": [["K", "3a", 0, 0, 0], ["Tb", "3a", 0, 0, 0.4839], ["In", "3a", 0, 0, 0.2522], ["In", "3a", 0, 0, 0.7622], ["Cl", "9b", 0.0159, 0.417, 0.2264], ["Cl", "9b", 0.0825, 0.6828, 0.0504]], "relaxed_in": "r²SCAN+rVV10", "starting_structure": "a calculated one from the Alexandria database"}, "values": {"sites": {"K": {"Vzz_1e21_V_per_m2": 1.79, "asymmetry": 0.0, "isotope": "39K", "quadrupole_coupling_size_MHz": 2.61, "highest_NQR_line_MHz": 1.31}, "Tb": {"Vzz_1e21_V_per_m2": null}, "In1": {"Vzz_1e21_V_per_m2": -2.52, "asymmetry": 0.0, "isotope": "115In", "quadrupole_coupling_size_MHz": 47.0, "highest_NQR_line_MHz": 7.84}, "In2": {"Vzz_1e21_V_per_m2": 2.53, "asymmetry": 0.0, "isotope": "115In", "quadrupole_coupling_size_MHz": 47.2, "highest_NQR_line_MHz": 7.87}, "Cl1": {"Vzz_1e21_V_per_m2": 2.42, "asymmetry": 0.49, "Vzz_axis": "at 14° to its shortest bond (to Tb)", "isotope": "35Cl", "quadrupole_coupling_size_MHz": 4.78, "highest_NQR_line_MHz": 2.48}, "Cl2": {"Vzz_1e21_V_per_m2": -2.75, "asymmetry": 0.62, "Vzz_axis": "at right angles to c", "isotope": "35Cl", "quadrupole_coupling_size_MHz": 5.43, "highest_NQR_line_MHz": 2.89}}}, "ground_state": {"method": "r²SCAN+rVV10", "program": "our DFT code", "energy_above_hull_meV_per_atom": 57, "magnetic_order_without_4f_moments": "none"}, "notes_on_the_results": {"notes": ["In 10²¹ V/m², Vzz comes out as +1.87 (asymmetry 0.00) at Tb. That isn't given as a value, since the 4f electrons are frozen as a round shell, which leaves out their own gradient.", "By Löwdin's projections, Cl1's p orbital along the axis of Vzz holds 1.81 electrons, and the two across it 1.85 each on average; Cl2's p orbital along the axis of Vzz holds 1.88 electrons, and the two across it 1.81 each on average. These counts move charge from anions to cations, so they compare only between sites with like neighbours, and to about 0.03 electron. In our tests an imbalance of under 0.2 electron followed the gradient poorly.", "The remaining notes are on the crystal's structure and ground state.", "The crystal's relaxation moved far from the starting structure."]}, "run_times": {"this_property": ["Our DFT code, r²SCAN+rVV10 single point with electric field gradients (10 atoms, 5×5×5 k-mesh): 13 s on 4 vCPUs (AMD EPYC).", "Our DFT code, r²SCAN+rVV10 single point (10 atoms, 5×5×5 k-mesh): 16 s on 4 vCPUs (AMD EPYC).", "Together these used 1.9 vCPU-minutes."]}}